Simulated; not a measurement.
{"material": "amorphous Y₀.₈Si₀.₂O₁.₆ on monolayer WS₂", "family": "amorphous insulators on monolayer channels", "design": {"channel": "WS2", "host": "Y", "guest": "Si", "share": 0.2, "nitrogen": 0}, "what": "one cell of amorphous Y₀.₈Si₀.₂O₁.₆", "formula": "Y32O64Si8", "method": "Quenched from the melt with the learned potential PET-MAD, which also gave the vibrations, and relaxed with its cell in r²SCAN (our DFT code). The gap with vibrations is from one snapshot, so its difference from the gap at rest is noisy. A gap is at Γ. It passes over one filled level for every 20 anions, and up to as many empty ones that are spread over fewer than ten atoms. The optical permittivity is from r²SCAN in VASP.", "check_against_measurements": {"summary": "This method failed its check, against 20 barriers for holes by photoemission on MoS₂ and WS₂ of one or more layers. A change of insulator was 1.31 eV off (root mean square), where 0.5 was allowed and predicting no change gives 1.28. The values were 1.0 eV off, and the worst, one each of TiO₂ and ZnO, 2.5 eV. Three changes of channel on silica were 0.95 eV off, against 0.57. Six conduction edges by internal photoemission were from 0.4 eV too low to 1.4 eV too high. These figures are from before hydrogen was tethered to the anions in the melt. The channel's gap, which the barrier for electrons subtracts, is unchecked, as are the density, the permittivity and the bonds.", "properties": {}}, "caveats": ["By our own rule, a cell is partly crystallised if its cations' strongest Bragg peak is over half a perfect crystal's. Glassy ones have 0.15 to 0.4 of it, and some lie between.", "The hybrid's gaps of these glasses can miss those of real films by about 2 eV either way. Silica's is 9.9 eV against a measured 8.9 (Afanas'ev and Stesmans, 2000)."], "quench_ps": 13.8, "partly_crystallised": false, "density_g_cm3": 4.826, "optical_permittivity_zz": 3.661, "gap_ev": {"r2scan": 4.697, "hse06": 5.692, "dielectric_dependent_pbe0": 6.645, "dielectric_dependent_pbe0_with_vibrations": 6.556}, "cations": {"Si": {"anions_around": 4.0, "median_bond_angstrom": 1.629}, "Y": {"anions_around": 6.906, "median_bond_angstrom": 2.324}}, "largest_force_left_ev_angstrom": 0.031, "structure_from_learned_potential": {"lattice_angstrom": [[11.345, 0.0, 0.0], [0.0, 11.345, 0.0], [0.0, 0.0, 11.345]], "sites_fractional": [["O", 0.4636, 0.5067, 0.6046], ["Y", 0.1383, 0.7028, 0.4436], ["Y", 0.4435, 0.1285, 0.6034], ["Y", 0.849, 0.5937, 0.7823], ["O", 0.5652, 0.0442, 0.4591], ["O", 0.6972, 0.6507, 0.6584], ["O", 0.7091, 0.9495, 0.1977], ["Y", 0.8397, 0.974, 0.8332], ["Si", 0.5179, 0.5983, 0.2307], ["Y", 0.0824, 0.1404, 0.6914], ["O", 0.5275, 0.3607, 0.0475], ["O", 0.8608, 0.7582, 0.1932], ["Y", 0.651, 0.423, 0.6479], ["Y", 0.1384, 0.191, 0.1083], ["O", 0.2063, 0.329, 0.2416], ["O", 0.6099, 0.2613, 0.5569], ["O", 0.4277, 0.5926, 0.1193], ["O", 0.5648, 0.2158, 0.2367], ["Y", 0.6024, 0.5273, 0.9717], ["O", 0.2095, 0.5109, 0.7213], ["Y", 0.8061, 0.6157, 0.3056], ["Si", 0.3342, 0.8395, 0.5667], ["O", 0.4689, 0.7816, 0.5934], ["O", 0.7402, 0.9171, 0.6596], ["O", 0.3286, 0.9725, 0.6148], ["Y", 0.6288, 0.3294, 0.3753], ["O", 0.2404, 0.0911, 0.2539], ["Y", 0.8471, 0.7816, 0.5725], ["O", 0.6466, 0.6149, 0.165], ["Y", 0.1561, 0.4249, 0.8939], ["O", 0.343, 0.8501, 0.0605], ["O", 0.3567, 0.4846, 0.9108], ["Y", 0.6593, 0.2201, 0.0686], ["O", 0.2362, 0.9835, 0.9099], ["O", 0.5794, 0.0821, 0.7404], ["O", 0.7864, 0.14, 0.942], ["O", 0.3483, 0.2583, 0.7114], ["Y", 0.8706, 0.2772, 0.8416], ["O", 0.7694, 0.6523, 0.9537], ["O", 0.813, 0.3175, 0.204], ["O", 0.0218, 0.5777, 0.8835], ["Y", 0.0957, 0.7193, 0.7544], ["Y", 0.5993, 0.8042, 0.7415], ["O", 0.0335, 0.9975, 0.8349], ["Y", 0.2644, 0.6685, 0.0504], ["O", 0.7797, 0.3955, 0.9947], ["Si", 0.011, 0.9514, 0.4546], ["O", 0.8676, 0.8844, 0.01], ["O", 0.5206, 0.1267, 0.9623], ["Si", 0.554, 0.027, 0.8687], ["O", 0.8817, 0.1351, 0.6984], ["O", 0.9731, 0.5994, 0.3902], ["Y", 0.2905, 0.3967, 0.5779], ["O", 0.653, 0.9261, 0.9024], ["O", 0.1836, 0.695, 0.2335], ["O", 0.0349, 0.8435, 0.548], ["O", 0.995, 0.3226, 0.0488], ["O", 0.843, 0.415, 0.6948], ["O", 0.9193, 0.5201, 0.1516], ["Y", 0.3788, 0.6051, 0.7591], ["O", 0.2917, 0.8316, 0.4296], ["O", 0.981, 0.6224, 0.629], ["O", 0.4991, 0.4734, 0.3], ["O", 0.2927, 0.7541, 0.8606], ["O", 0.8666, 0.9633, 0.4472], ["Y", 0.1004, 0.4971, 0.2583], ["Y", 0.4271, 0.1169, 0.3122], ["Y", 0.566, 0.6319, 0.4907], ["Y", 0.6977, 0.811, 0.062], ["O", 0.5034, 0.7062, 0.3217], ["O", 0.2741, 0.2751, 0.0012], ["Si", 0.8944, 0.251, 0.3106], ["Y", 0.434, 0.2965, 0.8782], ["O", 0.2477, 0.7374, 0.6249], ["Si", 0.1009, 0.9456, 0.949], ["O", 0.1171, 0.2976, 0.5702], ["Y", 0.3558, 0.4015, 0.1298], ["O", 0.0585, 0.2746, 0.8204], ["O", 0.0982, 0.8016, 0.963], ["O", 0.0734, 0.0698, 0.5021], ["Si", 0.882, 0.3945, 0.0944], ["Y", 0.9076, 0.9523, 0.1961], ["O", 0.7179, 0.7464, 0.4262], ["Y", 0.6036, 0.8917, 0.346], ["O", 0.7961, 0.2159, 0.4056], ["O", 0.9741, 0.1479, 0.2535], ["O", 0.703, 0.4928, 0.4461], ["O", 0.1831, 0.5024, 0.0803], ["O", 0.4417, 0.941, 0.2631], ["O", 0.9862, 0.3487, 0.3616], ["Y", 0.7412, 0.0926, 0.5602], ["O", 0.0737, 0.0052, 0.0757], ["O", 0.0599, 0.9036, 0.3278], ["O", 0.1793, 0.508, 0.4489], ["Y", 0.9953, 0.4532, 0.5412], ["Y", 0.1552, 0.2124, 0.3941], ["Si", 0.3333, 0.8794, 0.9213], ["O", 0.3451, 0.2281, 0.4573], ["O", 0.596, 0.3995, 0.8225], ["O", 0.9059, 0.7829, 0.7737], ["Y", 0.9445, 0.6958, 0.0282], ["O", 0.4463, 0.9291, 0.8491], ["O", 0.5344, 0.6724, 0.8619], ["Y", 0.2574, 0.8933, 0.2446]]}, "structure_after_r2scan": {"lattice_angstrom": [[10.959, 0.442, 0.079], [0.442, 11.184, 0.049], [0.079, 0.049, 11.511]], "sites_fractional": [["O", 0.4519, 0.5181, 0.5851], ["Y", 0.1435, 0.7023, 0.4348], ["Y", 0.4571, 0.1222, 0.6043], ["Y", 0.8523, 0.5794, 0.792], ["O", 0.5788, 0.0616, 0.4477], ["O", 0.6986, 0.6401, 0.6612], ["O", 0.7387, 0.0317, 0.1898], ["Y", 0.8413, 0.9765, 0.8259], ["Si", 0.5089, 0.5696, 0.2289], ["Y", 0.1283, 0.1403, 0.6779], ["O", 0.544, 0.3434, 0.0157], ["O", 0.7971, 0.784, 0.2052], ["Y", 0.6532, 0.4417, 0.6359], ["Y", 0.1632, 0.1736, 0.0936], ["O", 0.2159, 0.3033, 0.2346], ["O", 0.6138, 0.2606, 0.5739], ["O", 0.4333, 0.569, 0.1083], ["O", 0.5316, 0.2412, 0.228], ["Y", 0.5951, 0.534, 0.9731], ["O", 0.2083, 0.5052, 0.716], ["Y", 0.7864, 0.6131, 0.3068], ["Si", 0.3322, 0.8478, 0.5861], ["O", 0.4689, 0.7924, 0.6299], ["O", 0.7293, 0.9451, 0.6503], ["O", 0.3048, 0.9878, 0.6214], ["Y", 0.5944, 0.3274, 0.3864], ["O", 0.2611, 0.0509, 0.2466], ["Y", 0.8361, 0.7746, 0.5774], ["O", 0.6492, 0.5462, 0.181], ["Y", 0.1571, 0.4221, 0.8969], ["O", 0.3772, 0.8193, 0.06], ["O", 0.3401, 0.4931, 0.9105], ["Y", 0.6717, 0.1995, 0.0812], ["O", 0.2323, 0.981, 0.9607], ["O", 0.5351, 0.1285, 0.7913], ["O", 0.7793, 0.1484, 0.9264], ["O", 0.3334, 0.2508, 0.6989], ["Y", 0.8881, 0.2698, 0.8358], ["O", 0.7397, 0.6706, 0.9396], ["O", 0.8228, 0.3172, 0.1764], ["O", 0.0249, 0.6006, 0.8945], ["Y", 0.0816, 0.7343, 0.7502], ["Y", 0.6159, 0.7842, 0.7737], ["O", 0.0493, 0.9274, 0.8333], ["Y", 0.2554, 0.6541, 0.0458], ["O", 0.8067, 0.4263, 0.9648], ["Si", 0.01, 0.9457, 0.4526], ["O", 0.851, 0.8945, 0.0133], ["O", 0.5309, 0.0695, 0.023], ["Si", 0.5362, 0.0281, 0.8898], ["O", 0.9055, 0.1265, 0.7004], ["O", 0.9632, 0.613, 0.3908], ["Y", 0.2912, 0.3968, 0.57], ["O", 0.6548, 0.931, 0.889], ["O", 0.2128, 0.6794, 0.2494], ["O", 0.025, 0.8401, 0.5521], ["O", 0.0148, 0.3279, 0.0373], ["O", 0.8491, 0.407, 0.69], ["O", 0.9181, 0.5279, 0.1488], ["Y", 0.3762, 0.6032, 0.7556], ["O", 0.3303, 0.8242, 0.4454], ["O", 0.974, 0.6187, 0.6364], ["O", 0.4577, 0.4609, 0.3047], ["O", 0.2628, 0.7644, 0.8696], ["O", 0.8608, 0.9675, 0.4329], ["Y", 0.1062, 0.49, 0.2581], ["Y", 0.4408, 0.1012, 0.3017], ["Y", 0.5335, 0.6631, 0.4843], ["Y", 0.6584, 0.8893, 0.0829], ["O", 0.4887, 0.6927, 0.2994], ["O", 0.2926, 0.2666, 0.9897], ["Si", 0.8939, 0.258, 0.2954], ["Y", 0.4415, 0.3064, 0.8568], ["O", 0.243, 0.7453, 0.6307], ["Si", 0.0919, 0.9365, 0.9667], ["O", 0.1182, 0.291, 0.5549], ["Y", 0.3754, 0.3744, 0.1294], ["O", 0.0824, 0.2603, 0.8165], ["O", 0.0862, 0.8145, 0.047], ["O", 0.0666, 0.0646, 0.4971], ["Si", 0.8921, 0.4052, 0.079], ["Y", 0.9318, 0.96, 0.184], ["O", 0.7025, 0.7497, 0.4366], ["Y", 0.6821, 0.9225, 0.3503], ["O", 0.7864, 0.2292, 0.3855], ["O", 0.9897, 0.1469, 0.2568], ["O", 0.6762, 0.4977, 0.4399], ["O", 0.186, 0.4907, 0.0881], ["O", 0.5194, 0.9238, 0.2424], ["O", 0.9791, 0.3555, 0.3512], ["Y", 0.7707, 0.1122, 0.5589], ["O", 0.0261, 0.0478, 0.0391], ["O", 0.0666, 0.8858, 0.3337], ["O", 0.174, 0.5039, 0.4455], ["Y", 0.9912, 0.4566, 0.5338], ["Y", 0.1587, 0.1964, 0.3837], ["Si", 0.3355, 0.8682, 0.9328], ["O", 0.3581, 0.2157, 0.4508], ["O", 0.5637, 0.4453, 0.7997], ["O", 0.8711, 0.7803, 0.7712], ["Y", 0.9072, 0.7071, 0.0317], ["O", 0.4349, 0.9328, 0.8532], ["O", 0.5012, 0.6831, 0.874], ["Y", 0.3311, 0.8455, 0.2513]]}, "run_times": ["r²SCAN and HSE06 on the channel in our DFT code, 2 runs (3 to 12 atoms): 22 to 28 s each on 16 vCPUs (AMD EPYC, Intel Xeon).", "melt, quench and vibrations of the glass with PET-MAD, 6 runs (104 atoms): 2,905 to 3,006 s each on 4 vCPUs (AMD EPYC).", "r²SCAN relaxation of the glass in our DFT code, 6 runs (104 atoms): 149 to 583 s each on 16 vCPUs (AMD EPYC, Intel Xeon).", "levels of the glass in our DFT code, once with HSE06 and twice with dielectric-dependent PBE0, 6 runs (104 atoms): 224 to 432 s each on 16 vCPUs (AMD EPYC, Intel Xeon).", "melt and quench of the film with PET-MAD, 16 runs (129 atoms): 1,151 to 1,477 s each on 4 vCPUs (AMD EPYC, Intel Xeon).", "relaxation of the sheet on the film with PET-MAD and D3, 16 runs (165 atoms): 363 to 841 s each on 4 vCPUs (AMD EPYC).", "r²SCAN+rVV10 relaxation of the stack in our DFT code, 16 runs (165 atoms): 59 to 158 s each on 16 vCPUs (AMD EPYC, Intel Xeon)."]}